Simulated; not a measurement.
{"formula": "Ba2YTaO6", "space_group": "I4/m", "property": "elastic stiffness", "method": {"name": "r²SCAN, from the stresses under small strains with the atoms relaxed, at 0 K", "program": "dft", "known_error": "In our tests of r²SCAN on semiconductors and insulators without moments, the bulk modulus was typically 6% from the measured one (167 crystals), and the shear modulus 4%, mostly too high (57)."}, "notes": ["The values leave out spin–orbit coupling.", "The remaining notes are on the crystal's structure and ground state.", "In a wide-gap oxide of Ti, V, Nb, Ta, Mo or W, the gap in r²SCAN is typically 0 to 15% below the measured edge of absorption, by our tests."], "caution": "Some of these results are doubtful; see the notes after them.", "values": {"bulk_modulus_GPa": null, "shear_modulus_GPa": null, "young_modulus_GPa": null, "poisson_ratio": null, "elastically_stable": null, "elastic_constants_GPa": null, "density_g_per_cm3": 7.05}, "structure": {"cell": {"a": 5.965, "c": 8.48}, "sites": [["Ba", "4d", 0, 0.5, 0.25], ["Y", "2a", 0, 0, 0], ["Ta", "2b", 0, 0, 0.5], ["O", "4e", 0, 0, 0.2645], ["O", "8h", 0.2394, 0.29, 0]], "relaxed_in": "r²SCAN", "starting_structure": "a calculated one from the Materials Project"}, "ground_state": {"method": "r²SCAN", "program": "dft", "energy_above_hull_meV_per_atom": 0, "magnetic_order": "none"}, "notes_on_the_results": {"notes": ["A strain of about 1% moves atoms by up to 0.30 Å, too far for the stresses to be taken as linear in it, so there are no reliable elastic constants. The crystal is very soft along that motion, or unstable. Atoms of the site O2, counting that element's sites in the structure's order, move furthest, one of them roughly along [1−1−1], under the strain ε₃ = −1%, ε₄ = −1.5%, ε₆ = −1.5% (x along a and y in the plane of a and b).", "A linear fit to the stresses all the same gives, in GPa, C₁₁ = 244, C₁₂ = 93.6, C₁₃ = 97.1, C₃₃ = 233, C₄₄ = 69.4, C₆₆ = 80.1, C₁₆ = −2.3 (atoms relaxed under strains of about 1%, x along a and y in the plane of a and b). Hill's mean of those gives a bulk modulus of 144 GPa and a shear modulus of 72.5 GPa. These numbers may be far off, and don't count as results."]}, "run_times": {"this_property": ["r²SCAN relaxation in a fixed cell for the elastic constants, 4 runs (10 atoms, 5×5×5 k-mesh): from 14 s (4 steps) to 77 s (7 steps) on 4 vCPUs (Intel Xeon), summing to 2.6 min."]}}